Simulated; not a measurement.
{"formula": "KNOF2", "space_group": "Pnma", "property": "orbital make-up of the electronic states", "method": {"name": "r²SCAN, with Löwdin's projections of the states", "program": "our DFT code", "known_error": "In our tests on 61 crystals, our DFT code and VASP agreed within 0.05 eV on a centre and 1 point on a share nine times in ten, but another choice of orbitals often changes a share by 10 to 60% of itself, and typically moves a centre by 0.1 eV, or by 0.3 for an early metal's d and 0.7 for a metal's p."}, "notes": ["Our DFT code projects the states on free atoms' orbitals, made orthogonal by Löwdin's method, and our own script averages over energy, so counts and shares are approximate.", "A shell's centre is the mean energy of the middle 80% of its filled states, over all its element's atoms, and its marks are the means around their 10% and 90% points. Its count includes its share of the bonds, so a formally empty shell has one too.", "Energies are from the valence-band top, and states are counted down to −12 eV, or −17 for K 3p. A shell may have gaps between its marks, so its centre is a mean and needn't be a level. Weight in a distant band can pull a mark far out, and the centre too.", "The shares of the highest filled and the lowest empty state are means over any states that are degenerate with them. Those within 0.3 eV can differ, since a flatter band nearby can outweigh that state.", "The rest of the states lies in shells that aren't named, such as most elements' outer s, or in no orbital, as between the atoms. Most metals' empty p shells aren't projected on, so their neighbours' counts and shares take in part of that weight.", "The remaining notes are on the crystal's structure and ground state.", "The gap in r²SCAN is typically 20 to 30% too narrow, by our tests."], "caution": "Some of these results are doubtful; see the notes after them.", "values": {"filled_shells": {"K 3p": {"electrons_per_atom": 6.0, "centre_eV": -9.56, "lower_mark_eV": -9.7, "upper_mark_eV": -9.5}, "N 2p": {"electrons_per_atom": 2.5, "centre_eV": -6.69, "lower_mark_eV": -7.5, "upper_mark_eV": -3.3}, "O 2p": {"electrons_per_atom": 4.0, "centre_eV": -6.91, "lower_mark_eV": -10.8, "upper_mark_eV": -1.9}, "F 2p": {"electrons_per_atom": 5.6, "centre_eV": -0.69, "lower_mark_eV": -1.6, "upper_mark_eV": -0.2}}, "shares_within_0.3_eV_of_the_valence_band_top_percent": {"F 2p": 79, "O 2p": 7, "N 2p": 7, "the rest": 7}, "shares_within_0.3_eV_of_the_conduction_band_bottom_percent": {"N 2p": 55, "O 2p": 29, "F 2p": 13, "the rest": 3}, "shares_of_the_highest_filled_state_percent": {"F 2p": 79, "N 2p": 7, "O 2p": 6, "the rest": 8}, "shares_of_the_lowest_empty_state_percent": {"N 2p": 56, "O 2p": 30, "F 2p": 10, "the rest": 4}}, "structure": {"cell": {"a": 6.838, "b": 6.279, "c": 7.309}, "sites": [["K", "4c", 0.1152, 0.25, 0.1172], ["N", "4c", 0.0191, 0.25, 0.7117], ["O", "4c", 0.0485, 0.25, 0.5628], ["F", "8d", 0.1739, 0.0186, 0.8156]], "relaxed_in": "r²SCAN", "starting_structure": "a calculated one from the Materials Project"}, "ground_state": {"method": "r²SCAN", "program": "our DFT code", "energy_above_hull_meV_per_atom": 0, "magnetic_order": "none"}, "notes_on_the_results": {"notes": ["What a shell has below the lowest energy that is counted, as in the 2s bands of N, O and F, is left out, so its count can be short. That limit may run through a band here, so the marks and centres of O 2p may depend on it.", "The highest energy at which K 3p holds most of the states is −9.44 eV, and the next band begins 2.15 eV above that.", "The remaining notes are on the crystal's structure and ground state.", "The crystal's relaxation moved far from the starting structure."]}, "run_times": {"this_property": ["Our DFT code, r²SCAN single point with density of states (20 atoms, 4×4×4 k-mesh, 576-point k-mesh for the density of states): 23 s on 16 vCPUs (AMD EPYC)."]}}